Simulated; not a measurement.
{"formula": "Sr2GaUO6", "space_group": "P2_1/c", "property": "magnetic ground state among collinear orders", "method": {"name": "r²SCAN+U (U = 1 eV on uranium)", "program": "dft", "known_error": "On oxides and halides of Ce and uranium we have tested it on only two measured magnets, which are too few to give its error."}, "notes": ["The moments are spins alone, and a site's is that within a sphere whose radius is about 0.4 of its atom's shortest bond.", "The values with spin–orbit coupling rest on a further run, with no atom moved and the spins started along c. All the others leave it out. A small change in an actinide's spin doesn't show that the coupling matters little.", "The moments on uranium are the spins alone, without the orbital moment, which opposes the spin and is usually as large or larger. The real moments on uranium, and their order, may be quite different, or they may vanish.", "In our tests on UO₂, CeO₂ and CeF₃, the gap in r²SCAN+U was about 1 to 3 eV too narrow (against the measured gaps in Chen and Kaltsoyannis, J. Phys. Chem. C 126, 11426, 2022; Lukens et al., Chemical Science, 2023; and Itoh et al., Journal of Luminescence, 2009).", "With spin–orbit coupling a gap in r²SCAN+U is usually too narrow, so it needn't be nearer the real one than the gap without."], "caution": "Some of these results are doubtful; see the notes after them.", "values": {"magnetic_order": "antiferromagnetic", "kind_of_order_is_decided_in_this_method": true, "net_moment_μB_per_formula_unit": 0.0, "site_moments_μB": {"U": [0.88, -0.88]}, "with_spin_orbit": {"sizes_of_spin_moments_μB": {"U": 0.83}}, "without_it_on_the_same_k_points": {"sizes_of_spin_moments_μB": {"U": 0.88}}, "list_of_orders": [{"order": "spins opposed in half of the U–U pairs at 5.75 Å and 3/4 at 5.77 Å", "energy_meV_per_magnetic_atom": -0.8}, {"order": "the ground state's order (spins opposed in all of the U–U pairs at 5.75 Å and half at 5.77 Å)", "energy_meV_per_magnetic_atom": -0.7}, {"order": "spins opposed in half of the U–U pairs at 5.75 Å and half at 5.77 Å", "energy_meV_per_magnetic_atom": -0.6}, {"order": "spins opposed in none of the U–U pairs at 5.75 Å and 3/4 at 5.77 Å", "energy_meV_per_magnetic_atom": -0.5}, {"order": "parallel spins", "energy_meV_per_magnetic_atom": 0}]}, "structure": {"cell": {"a": 5.77, "b": 5.77, "c": 9.958, "beta": 125.14}, "sites": [["Sr", "4e", 0.2427, 0.0245, 0.7486], ["Ga", "2a", 0, 0, 0], ["U", "2d", 0.5, 0, 0.5], ["O", "4e", 0.1774, 0.2287, 0.4659], ["O", "4e", 0.2353, 0.7129, 0.4654], ["O", "4e", 0.3067, 0.0118, 0.2413]], "relaxed_in": "r²SCAN+U (U = 1 eV on uranium)", "starting_structure": "a calculated one from the Alexandria database"}, "ground_state": {"method": "r²SCAN+U", "program": "dft", "energy_above_hull_meV_per_atom": 9}, "notes_on_the_results": {"notes": ["By their coarse meshes of k-points, the list's energies can be several meV off.", "The lowest orders that were compared lie within 1 meV per magnetic atom of each other, so in this method the crystal would order only below about 10 K, if at all, unless other pairs of spins couple more strongly.", "Spins are opposed in all of the U–U pairs at 5.75 Å and in half at 5.77 Å. The spins form alternating (001) layers, 4.1 Å apart.", "This is the lowest state found from nine collinear starts. The list's distances and energies, per U, are from rougher runs with fewer k-points, on the structure relaxed from parallel spins. With the full k-points, and relaxed only where that promised a gain, this state lies 0.7 meV per U below parallel spins. Relaxing this order promised next to no gain, so its structure is the one to which the parallel start relaxed. The list leaves out further states, from −0.5 up.", "The electrons with a U may settle in several states, and this is the lowest that a search found in this cell."]}}